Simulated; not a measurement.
{"property": "how strain changes a hop's barrier", "host": "zircon-type HfSiO4", "formula": "HfSiO4", "defect": "an interstitial Pt", "symbol": "Pt_i", "method": "Plane-wave PAW DFT, in a supercell of 180 sites with one k-point away from Γ, Gaussian smearing of 0.01 eV and no symmetry, at 0 K and without vibrations, dispersion or spin–orbit coupling. The starts are the lowest form and the highest saddle of the lowest path for long-range travel that a search with elastic bands had found in r²SCAN, without strain and with an older build. r²SCAN relaxed the atoms to 0.005 eV/Å without strain, and to 0.01 at each strain of the series. The saddle, to twice those forces, came from a minimum-mode search that tested its curvature and order once but not its ends, and was mostly followed by relaxations across that mode and our own Newton steps along it. HSE06 and PBEsol each moved the atoms again, without strain. Each method has its own lattice and elastic constants, and its cutoff's middle is 570 eV in r²SCAN, 510 eV in HSE06 and 510 eV in PBEsol. Each relaxed cell was searched for lower electronic states. A strained one starts from the unstrained structure and magnetic order, so another form may come lower under strain. Dipoles come from the stress less the perfect supercell's, averaged over the defect's own symmetry. Charged formation energies have Kumagai and Oba's correction, with r²SCAN's static permittivity and its slope in the strain. Their dipoles take the band edge's own slope, in place of the program's estimated offset. A barrier is a plain difference of energies.", "known_error": "This kind missed its check against measurements. The main methods missed five measured migration volumes, all small, by 93% of their mean size on average. Only one was in a host with a gap, germanium, where r²SCAN has the right sign but over twice the size. No saddle's anisotropy was checked. A migration volume can depend on the supercell's size, mostly in oxides and Ge. In r²SCAN a larger supercell changed 13 of 77 migration volumes by over 10% and 0.5 Å³, with a median of 19% among those. Ten of them were among the 32 in oxides, and two among the five in Ge.", "definitions": "Strain and stress are positive in tension. The conventional cell's a lies along x and its b in the plane of x and y, and tensors are listed as xx, yy, zz, yz, xz and xy. The elastic dipole is minus the formation energy's slope in the strain, with the atoms' chemical potentials fixed. The relaxation volume is that energy's slope in the pressure, where 1 Å³ is 6.24 meV/GPa. It's the crystal's change of volume at a fixed number of sites. An atom's listed neighbours are only its nearest, and may leave out bonds that are over about a tenth longer. A charged defect's values depend on where its electrons go, and have the Fermi level tied to the valence band's top unless they name the conduction band. Where a strain splits either edge, dipoles and slopes take its mean. The barrier is the saddle's energy over the lowest form's, which needn't lie beside it, and leaves out the defect's formation. The migration dipole is the saddle's less the mean over the lowest form's orientations, and a positive migration volume means that pressure raises the barrier. Under biaxial strain the crystal is a film on the named plane with a free face, and under uniaxial stress a bar along the named direction with free sides, both by linear elasticity. Slopes are for the printed orientation under each equivalent plane or direction. The series takes at each sign the one that lowers the energy most, as if the defect could turn, and does so for the form and the saddle separately, so it gives the easiest copy of this hop, which needn't be enough for long-range travel. The barrier's slopes hold only while a strain splits the lowest form's orientations by less than kT.", "notes": ["This charge needn't be the stable one at a given Fermi level.", "Without strain, one such path runs only along one line, or any equivalent one, and the search found none as low that spreads further."], "host_crystal": {"space_group": "I4_1/amd", "a_b_c_Å": {"r²SCAN": [6.581, 6.581, 5.971], "HSE06": [6.591, 6.591, 5.958], "PBEsol": [6.582, 6.582, 5.965]}, "volume_per_atom_Å3": {"r²SCAN": 10.78, "HSE06": 10.78, "PBEsol": 10.77}, "bulk_modulus_GPa": {"r²SCAN": 235, "HSE06": 231, "PBEsol": 226}, "elastic_constants_in_r²SCAN_GPa": {"C11": 448, "C12": 69, "C13": 156, "C33": 501, "C44": 117, "C66": 53}, "band_gap_eV": {"r²SCAN": 5.99, "HSE06": 7.24, "PBEsol": 5.37}, "gap_under_pressure_meV_per_GPa": {"r²SCAN": 24.8, "HSE06": 24.6, "PBEsol": 22.8}}, "lowest_form": {"charge": 2, "net_spin_μB": 0, "structure_in_r²SCAN": {"point_group_within_0.1_Å": "1", "in_words": "One Pt lies between the sites, with 4 O at 1.98 to 2.10 Å, 2 Si at 2.47 to 2.54 Å and 1 Hf at 2.74 Å. The host's other largest moves are O by 0.37 Å and O by 0.31 Å.", "nearest_atoms_Å": ["Pt 0.00 0.00 0.00", "O 1.95 -0.24 0.17", "O -1.98 -0.19 -0.34", "O -0.45 -1.38 1.43", "O 0.36 1.66 -1.23", "Si 1.67 -1.56 -0.93", "O -0.50 2.17 1.08", "Si -1.91 -1.56 0.62", "Hf 1.70 2.02 0.72"]}, "Bader_charges_and_volumes_in_r²SCAN": "Pt +0.72 e and 14.5 Å³; the perfect host's Hf +2.81 e and 9.4 Å³; the perfect host's O -1.53 e and 13.1 Å³; the perfect host's Si +3.32 e and 2.8 Å³", "elastic_dipole_eV": {"r²SCAN": [20.8, 18.6, 14.9, 7.0, -1.4, -1.9], "HSE06": [20.7, 18.3, 14.7, 7.0, -1.6, -2.1], "PBEsol": [19.0, 16.8, 14.4, 6.6, -1.3, -1.5]}, "relaxation_volume_Å3": {"r²SCAN": 12.7, "HSE06": 12.8, "PBEsol": 12.1}, "relaxation_volume_with_the_Fermi_level_at_the_conduction_band_Å3": {"r²SCAN": 20.6, "HSE06": 20.7, "PBEsol": 19.4}}, "saddle": {"charge": 2, "net_spin_μB": 0, "structure_in_r²SCAN": {"point_group_within_0.1_Å": "2", "in_words": "One Pt lies between the sites, with 4 O at 2.02 to 2.10 Å, 1 Si at 2.48 Å and 1 Hf at 2.79 Å. The host's other largest moves are O by 0.43 Å, O by 0.43 Å and Si by 0.40 Å.", "nearest_atoms_Å": ["Pt 0.00 0.00 0.00", "O -1.82 -0.30 0.83", "O -0.30 -1.82 -0.83", "O -0.25 2.05 -0.38", "O 2.04 -0.25 0.38", "Si -1.75 -1.75 0.00", "Hf 1.97 1.98 0.00"]}, "Bader_charges_and_volumes_in_r²SCAN": "Pt +0.68 e and 15.1 Å³", "elastic_dipole_eV": {"r²SCAN": [21.1, 21.1, 12.4, -1.2, 1.2, 1.6], "HSE06": [20.9, 20.9, 12.5, -1.1, 1.1, 1.6], "PBEsol": [19.0, 19.0, 11.9, -1.1, 1.1, 1.5]}, "relaxation_volume_Å3": {"r²SCAN": 13.0, "HSE06": 13.2, "PBEsol": 12.3}, "relaxation_volume_with_the_Fermi_level_at_the_conduction_band_Å3": {"r²SCAN": 21.0, "HSE06": 21.1, "PBEsol": 19.6}}, "hop": {"largest_moves_between_its_ends": "Pt by (-0.3, 0.3, -1.3) Å", "barrier_eV": {"r²SCAN": 1.12, "HSE06": 1.13, "PBEsol": 1.07}, "migration_dipole_eV": {"r²SCAN": [1.4, 1.4, -2.5, -1.2, 1.2, 1.6], "HSE06": [1.3, 1.3, -2.2, -1.1, 1.1, 1.6], "PBEsol": [1.1, 1.1, -2.5, -1.1, 1.1, 1.5]}, "migration_volume_Å3": {"r²SCAN": 0.3, "HSE06": 0.4, "PBEsol": 0.2}, "slopes_of_the_barrier": {"meV_per_%_of_biaxial_strain": {"(0 0 1)": {"r²SCAN": -43, "HSE06": -40, "PBEsol": -37}}, "meV_per_%_of_strain_under_uniaxial_stress": {"[1 0 0], [0 1 0]": {"r²SCAN": -21, "HSE06": -19, "PBEsol": -18}}}, "classical_rates_with_an_assumed_prefactor_of_1e13_per_s": {"at_400_°C": {"log10_of_hops_per_s": {"r²SCAN": 4.6, "HSE06": 4.6, "PBEsol": 5.0}, "factor_at_1_GPa_of_pressure": {"r²SCAN": 0.96, "HSE06": 0.96, "PBEsol": 0.98}, "range_of_the_methods_in_decades": 0.4}}}, "agreement_of_the_methods": "Each of the defect's volumes and slopes has 3 methods. Of the 6 that aren't close to zero, they agree on every sign, and their range is a median 7% of the largest size.", "series_in_r²SCAN": {"hydrostatic_pressure": {"volume_change_%": [-1.5, 0.0, 1.5], "pressure_GPa": [3.67, 0.0, -3.39], "lowest_form": {"mean_distance_from_Pt_to_its_4_nearest_O_Å": [2.027, 2.031, 2.035]}, "saddle": {"mean_distance_from_Pt_to_its_4_nearest_O_Å": [2.056, 2.059, 2.062]}, "barrier_eV": [1.127, 1.119, 1.112]}, "biaxial_strain_on_(0 0 1)": {"strain_%": [-2.0, -1.0, 0.0, 1.0, 2.0], "stress_GPa": [-9.27, -4.41, 0.0, 3.98, 7.53], "volume_change_per_unit_strain": 1.38, "lowest_form": {"mean_distance_from_Pt_to_its_4_nearest_O_Å": [2.02, 2.025, 2.031, 2.036, 2.042]}, "saddle": {"mean_distance_from_Pt_to_its_4_nearest_O_Å": [2.047, 2.053, 2.059, 2.065, 2.072]}, "barrier_eV": [1.203, 1.162, 1.119, 1.076, 1.033]}, "uniaxial_stress_along_[1 0 0]_unless_another_is_named": {"strain_%": [-1.0, 0.0, 1.0], "stress_GPa": [-4.13, 0.0, 3.83], "volume_change_per_unit_strain": 0.65, "lowest_form": {"direction": ["[0 1 0]", null, "[1 0 0]"], "mean_distance_from_Pt_to_its_4_nearest_O_Å": [2.029, 2.031, 2.034]}, "saddle": {"mean_distance_from_Pt_to_its_4_nearest_O_Å": [2.056, 2.059, 2.062]}, "barrier_eV": [1.152, 1.119, 1.111]}}, "run_times": ["r²SCAN relaxation and search for lower states of the perfect supercell, in the DFT code (180 atoms): 201 s on 16 vCPUs (AMD EPYC).", "r²SCAN relaxation and search for lower states, in the DFT code (181 atoms): 319 s on 16 vCPUs (AMD EPYC 9755).", "r²SCAN relaxations and searches for lower states under strain of the perfect supercell, in the DFT code, 4 runs (180 atoms): 239 to 641 s each on 16 vCPUs (AMD EPYC).", "r²SCAN relaxations and searches for lower states under strain, in the DFT code (181 atoms): 2,802 s on 16 vCPUs (AMD EPYC 9755).", "r²SCAN saddle search and search for lower states, in the DFT code (181 atoms): 1,305 s on 16 vCPUs (Intel Xeon 6975P-C).", "r²SCAN saddle searches and searches for lower states under strain, in the DFT code (181 atoms): 4,279 s on 16 vCPUs (AMD EPYC 9755).", "HSE06 relaxation and search for lower states of the perfect supercell, in the DFT code (180 atoms): 38 s on one H200.", "HSE06 relaxation and search for lower states, in the DFT code (181 atoms): 45 s on one H100.", "HSE06 saddle search and search for lower states, in the DFT code (181 atoms): 53 s on one H100.", "PBEsol relaxation and search for lower states of the perfect supercell, in the DFT code (180 atoms): 111 s on 8 vCPUs (AMD EPYC).", "PBEsol relaxation and search for lower states, in the DFT code (181 atoms): 197 s on 8 vCPUs (AMD EPYC 9755).", "PBEsol saddle search and search for lower states, in the DFT code (181 atoms): 310 s on 8 vCPUs (AMD EPYC 9755)."]}